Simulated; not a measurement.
{"reaction": "Mo(EtCp)2H2 → Mo(EtCp)H2 + EtCp", "what": "Loss of EtCp from bis(ethylcyclopentadienyl)dihydridomolybdenum as a radical, in the gas", "ligands": {"EtCp": "ethylcyclopentadienyl"}, "about": "Each species is calculated as one uncharged molecule in vacuum, in its lowest form found, whatever its form in a real solid, liquid or vapour. Molecules are chosen to fill series, and some have never been made.", "series": ["Loss of X from MoH2X2 as a radical, in the gas"], "method": {"program": "The DFT code, in Gaussian basis sets, with all electrons and scalar relativity (X2C).", "structures": "Shapes, conformers and spins were searched with the learned potential OrbMol-v2. The lowest few of each spin were then relaxed in PBE0-D3(BJ), which also gave the harmonic vibrations. That used x2c-TZVPPall on C and H, and the energies' basis on other atoms.", "energies": "Single points on those structures, each with a search for lower electronic states, in x2c-TZVPPall (quadruple zeta from K on) with added diffuse functions, and with no counterpoise correction. Open shells are unrestricted, and so is a singlet where that lowers it. Each species has the spin that is lowest in ωB97M-V, which is the main method. ωB97M(2) is a double hybrid. Its second-order term can fail badly for a partly filled d shell, above all in the first row.", "CCSD(T)": "On restricted Hartree–Fock orbitals, in x2c-TZVPPall, plus MP2's change on going to x2c-QZVPPall with added diffuse functions. Hf to Hg instead have cc-pwCVTZ-PP and cc-pwCVQZ-PP, with core potentials. The valence is correlated, with any shells just under it, and the rest is frozen. It isn't extrapolated to a complete basis.", "thermal_terms": "An ideal gas at 1 bar, of rigid rotors with PBE0-D3(BJ)'s unscaled harmonic vibrations. The entropy of modes under about 100 cm⁻¹ is damped by Grimme's formula. Only one conformer counts, so entropies and free energies of floppy molecules are rough. All the methods share these terms, and the spin–orbit shift.", "charges_and_bond_orders": "Intrinsic charges and spin populations come from the DFT code's own form of intrinsic atomic orbitals, and bond orders are Wiberg–Mayer indices in similar orbitals.", "spin_orbit_coupling": "Its shift is that of self-consistent two-component PBE0, in a triple-zeta basis with spin–orbit core potentials on heavy atoms. A light degenerate radical has its first-order lowering instead, and a free F, Cl or Br atom has its hydride's shift plus that lowering (an atom's from the DFT code's built-in PBE atom)."}, "check_against_measurements": "This reaction counts as unchecked, as the check had too few cases like it. On 30 measured transition metals' bond enthalpies (nearly all to F, Cl or methyl, and none of them to Zr or Hf), ωB97M-V is off by a mean of 18 kJ/mol (4.8%), and passes the marks that were set beforehand.", "check_of_the_search": "Of 139 random reactions that were searched again, with 2.5 times the effort and other random starts, 0 of 263 species and 2 of 32 saddles came out over 4 kJ/mol lower. The largest fall in a barrier was 41 kJ/mol (13%). The reaction enthalpies moved by a mean of 0.1 kJ/mol (0.04%). That leaves out 1 whose repeat hadn't ended.", "doubts": ["Some of these results are doubtful; see the notes after them."], "products_less_reactants": {"enthalpy_at_298_K_kJ_per_mol": {"ωB97M-V": 481.1, "PBE0-D3(BJ)": 474.9, "r²SCAN-D4": 462.1, "ωB97M(2)": 542.6, "CCSD(T)": 522.6}, "agreement": "The 5 values agree on its sign. They span 81 kJ/mol, or 17% of ωB97M-V's.", "its_parts_kJ_per_mol": {"ωB97M-V electronic energy": 504.9, "spin–orbit shift": -0.4, "PBE0-D3(BJ) zero-point energy": -30.6, "heating to 298 K": 7.2}, "PBE0-D3(BJ)_entropy_at_298_K_J_per_mol_K": 268, "ωB97M-V_Gibbs_energy_at_1_bar_kJ_per_mol": {"298 K": 401, "500 K": 346, "700 K": 290}, "D3(BJ)_dispersion's_part_of_PBE0's_value_kJ_per_mol": 26.5}, "the_broken_bond_in_PBE0-D3(BJ)": {"ligand": "EtCp", "binds": "by 5 of its 5 possible donor atoms", "distances_Å": {"Mo–C": [2.226, 2.262, 2.265, 2.316, 2.336]}, "sum_of_those_bonds'_orders": 1.71, "ligand's_intrinsic_charge_e": -0.2, "ligand's_Bader_charge_e": -0.38, "electronic_energy_to_part_the_unrelaxed_fragments_kJ_per_mol": 592, "their_relaxation_afterwards_kJ_per_mol": {"the rest": -72, "the ligand": -22}}, "repeat_with_ωB97M-V's_structures": {"reaction": {"enthalpy_at_298_K_kJ_per_mol": {"ωB97M-V": 481.6, "PBE0-D3(BJ)": 474.4, "r²SCAN-D4": 462.7, "ωB97M(2)": 542.5}, "change_from_the_first_kJ_per_mol": {"ωB97M-V electronic energy": 0.4, "zero-point energy": 0.3}}}, "ceilings_on_the_rate": {"method": "A rough ceiling, as no path was searched: the equilibrium constant, times the rate at which the two products would rejoin if every collision of hard spheres 5 Å across did so, and at most kT/h. A barrier to rejoining, a change of spin or the need to line up makes the real rate lower, perhaps by powers of ten. It's the forward rate alone, in the high-pressure limit, so a small molecule at a reactor's pressure can be far slower, and a surface far faster. The rates aren't checked against measurements, and an error of 10 kJ/mol changes one 8-fold at 300 °C. The methods share their entropies, whose error can be tenfold too, and isn't in the spread.", "200 °C": {"log10_of_the_rate_per_s": {"ωB97M-V": -29.3, "PBE0-D3(BJ)": -28.6, "r²SCAN-D4": -27.2, "ωB97M(2)": -36.1, "CCSD(T)": -33.9}, "spread_across_methods_in_powers_of_ten": 8.9, "in_ωB97M-V": {"set_by": "the products' parting", "ΔH_kJ_per_mol": 482, "log10_of_the_prefactor_of_exp(−ΔH/RT)_per_s": 24.0}}, "300 °C": {"log10_of_the_rate_per_s": {"ωB97M-V": -20.0, "PBE0-D3(BJ)": -19.5, "r²SCAN-D4": -18.3, "ωB97M(2)": -25.6, "CCSD(T)": -23.8}, "spread_across_methods_in_powers_of_ten": 7.3, "in_ωB97M-V": {"set_by": "the products' parting", "ΔH_kJ_per_mol": 482, "log10_of_the_prefactor_of_exp(−ΔH/RT)_per_s": 23.9}}, "400 °C": {"log10_of_the_rate_per_s": {"ωB97M-V": -13.5, "PBE0-D3(BJ)": -13.0, "r²SCAN-D4": -12.0, "ωB97M(2)": -18.3, "CCSD(T)": -16.7}, "spread_across_methods_in_powers_of_ten": 6.2, "in_ωB97M-V": {"set_by": "the products' parting", "ΔH_kJ_per_mol": 482, "log10_of_the_prefactor_of_exp(−ΔH/RT)_per_s": 23.9}}}, "species": [{"species": "Mo(EtCp)2H2", "name": "bis(ethylcyclopentadienyl)dihydridomolybdenum", "formula": "C14H20Mo", "spin": "singlet", "spins_tried": ["singlet", "triplet"], "starts_relaxed": {"by the learned potential": 46, "by DFT, until clearly higher": 4}, "in_PBE0-D3(BJ)": {"bonds_to_the_centre": [{"ligand": "EtCp", "count": 2, "binds": "by 5 of its 5 possible donor atoms", "distances_Å": {"Mo–C": [2.226, 2.262, 2.265, 2.316, 2.336]}, "sum_of_those_bonds'_orders": 1.71, "ligand's_intrinsic_charge_e": -0.2}, {"ligand": "H", "count": 2, "distances_Å": {"Mo–H": 1.672}, "bond_order": 0.75, "relaxed_force_constant_N_per_m": 217, "ligand's_intrinsic_charge_e": -0.13}], "angles_degrees": {"EtCp–Mo–EtCp": [154], "EtCp–Mo–H": [100], "H–Mo–H": [76]}, "centre's_charge_e": {"intrinsic": 0.65, "Bader": 1.29}, "dipole_moment_D": 0.93, "highest_filled_level_eV": -4.85, "orbital_gap_eV": 4.59, "zero_point_energy_kJ_per_mol": 783.4, "entropy_at_298_K_J_per_mol_K": 498, "strongest_harmonic_infrared_bands_[cm⁻¹,km/mol]": [[1977, 51], [3029, 61], [3052, 50], [3125, 56], [3135, 46]], "atoms_Å": "Mo 0.000 0.000 0.000; C 1.928 1.177 -0.509; C 0.835 2.005 -0.860; C 0.575 3.399 -0.387; C 1.129 3.719 0.988; C 0.074 1.315 -1.843; C 0.723 0.071 -2.104; C 1.874 -0.021 -1.267; H 2.681 1.415 0.224; H -0.503 3.575 -0.407; H 1.013 4.083 -1.124; H 0.880 4.742 1.275; H 0.716 3.038 1.733; H 2.216 3.627 1.014; H -0.801 1.702 -2.338; H 0.411 -0.662 -2.831; H 2.597 -0.819 -1.243; C -0.705 -1.448 1.664; C -1.817 -0.641 1.324; C -2.637 0.199 2.250; C -1.892 0.721 3.464; C -2.096 -0.857 -0.053; C -1.161 -1.817 -0.544; C -0.287 -2.180 0.523; H -0.243 -1.494 2.636; H -3.056 1.032 1.681; H -3.488 -0.409 2.579; H -2.545 1.343 4.079; H -1.528 -0.094 4.093; H -1.032 1.318 3.156; H -2.912 -0.413 -0.600; H -1.135 -2.217 -1.545; H 0.509 -2.905 0.492; H -0.616 1.309 0.839; H 0.993 0.115 1.343"}}, {"species": "Mo(EtCp)H2", "name": "(ethylcyclopentadienyl)dihydridomolybdenum", "formula": "C7H11Mo", "spin": "quartet", "⟨S²⟩_in_ωB97M-V": 3.772, "spins_tried": ["doublet", "quartet"], "electronic_energies_of_other_low_spins_over_this_one_kJ_per_mol": {"doublet": {"ωB97M-V": 19.5, "PBE0-D3(BJ)": 22.9, "r²SCAN-D4": 20.5, "ωB97M(2)": 3.9}}, "starts_relaxed": {"by the learned potential": 66, "by DFT, until clearly higher": 7}, "in_PBE0-D3(BJ)": {"bonds_to_the_centre": [{"ligand": "EtCp", "count": 1, "binds": "by 5 of its 5 possible donor atoms", "distances_Å": {"Mo–C": [2.288, 2.318, 2.367, 2.391, 2.396]}, "sum_of_those_bonds'_orders": 1.4, "ligand's_intrinsic_charge_e": -0.23}, {"ligand": "H", "count": 2, "distances_Å": {"Mo–H": 1.742}, "bond_order": 0.78, "relaxed_force_constant_N_per_m": 171, "ligand's_intrinsic_charge_e": -0.32}], "angles_degrees": {"EtCp–Mo–H": [126, 128], "H–Mo–H": [93]}, "centre's_charge_e": {"intrinsic": 0.87, "Bader": 1.25}, "centre's_intrinsic_spin_population": 3.02, "dipole_moment_D": 3.55, "highest_filled_level_eV": -5.96, "orbital_gap_eV": 3.83, "zero_point_energy_kJ_per_mol": 396.0, "entropy_at_298_K_J_per_mol_K": 421, "strongest_harmonic_infrared_bands_[cm⁻¹,km/mol]": [[214, 64], [227, 42], [816, 71], [1746, 262], [1785, 445]], "atoms_Å": "Mo 0.000 0.000 0.000; C -2.197 -0.477 0.566; C -1.795 -1.319 -0.522; C -2.394 -1.303 -1.892; C -1.519 -1.913 -2.973; C -0.819 -2.221 -0.015; C -0.584 -1.895 1.337; C -1.458 -0.838 1.707; H -2.934 0.308 0.502; H -2.644 -0.270 -2.150; H -3.350 -1.839 -1.844; H -2.008 -1.843 -3.945; H -0.560 -1.396 -3.032; H -1.324 -2.969 -2.779; H -0.310 -2.983 -0.583; H 0.130 -2.378 1.987; H -1.518 -0.372 2.678; H -0.239 1.719 -0.148; H 1.028 -0.072 -1.409"}}, {"species": "EtCp", "name": "ethylcyclopentadienyl radical", "formula": "C7H9", "smiles": "CCC1=CC=C[CH]1", "spin": "doublet", "⟨S²⟩_in_ωB97M-V": 0.765}], "notes_on_the_results": {"doubts": ["ωB97M-V's reaction energy is 42 kJ/mol below CCSD(T)'s 546 (both electronic), so the main value is unsure.", "The reaction energy by ωB97M(2) lies 61 kJ/mol outside the range of ωB97M-V, PBE0-D3(BJ) and r²SCAN-D4. Either side may be wrong, as where one determinant describes a species badly.", "In ωB97M-V the doublet of Mo(EtCp)H2 is only 20 kJ/mol higher, which is too little to be sure of its spin."]}, "run_times": ["search over shapes, conformers and spins, with the learned potential OrbMol-v2, 3 runs (16 to 35 atoms): 31 to 418 s each on 4 vCPUs (AMD EPYC).", "PBE0-D3(BJ) relaxations and vibrations, in the DFT code (35 atoms): 636 s on 16 vCPUs (AMD EPYC).", "single points in four functionals, with PBE0's charges and bond orders, in the DFT code, 2 runs (35 atoms): 410 to 1,068 s each on 16 vCPUs (AMD EPYC, Intel Xeon).", "PBE0-D3(BJ) relaxations and vibrations, in the DFT code, 2 runs (16 to 19 atoms): 40 to 1,200 s each on 8 vCPUs (AMD EPYC).", "single points in four functionals, with PBE0's charges and bond orders, in the DFT code, 5 runs (16 to 19 atoms): 56 to 328 s each on 8 vCPUs (AMD EPYC).", "PBE0 single points without and with spin–orbit coupling, in the DFT code (35 atoms): 27 s on 16 vCPUs (AMD EPYC).", "CCSD(T) in a triple-zeta basis, and MP2 in a quadruple-zeta one, in the DFT code (35 atoms): 139 s on one H200.", "PBE0 single points without and with spin–orbit coupling, in the DFT code (19 atoms): 95 s on 8 vCPUs (AMD EPYC).", "CCSD(T) in a triple-zeta basis, and MP2 in a quadruple-zeta one, in the DFT code, in which at least one calculation stopped for want of memory (19 atoms): 379 s on 16 vCPUs (AMD EPYC).", "CCSD(T) in a triple-zeta basis, and MP2 in a quadruple-zeta one, in the DFT code (19 atoms): 1,633 s on 32 vCPUs (AMD EPYC).", "PBE0 single points without and with spin–orbit coupling, in the DFT code (16 atoms): 65 s on 4 vCPUs (AMD EPYC).", "CCSD(T) in a triple-zeta basis, and MP2 in a quadruple-zeta one, in the DFT code (16 atoms): 399 s on 16 vCPUs (AMD EPYC).", "PBE0-D3(BJ) single points of the two unrelaxed fragments, in the DFT code (19 atoms): 15 s on 8 vCPUs (AMD EPYC).", "ωB97M-V relaxation and vibrations, in the DFT code (35 atoms): 883 s on 32 vCPUs (Intel Xeon).", "ωB97M-V relaxation and vibrations, in the DFT code (19 atoms): 415 s on 16 vCPUs (AMD EPYC).", "ωB97M-V relaxation and vibrations, in the DFT code (16 atoms): 227 s on 8 vCPUs (AMD EPYC)."]}